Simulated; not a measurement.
{"formula": "NbBr5", "space_group": "P-1", "property": "relaxed structure and ground state", "method": {"name": "SCAN", "program": "VASP 6.6.1", "in_general": "The crystal is relaxed with density functional theory in VASP, a plane-wave PAW code, using SCAN, a meta-GGA functional, with spin. DFT starts from a learned potential's guess (PET-MAD or PET-OMat) where that lies near the starting structure, and from the starting structure too where the guess goes far. A few collinear magnetic orders are tried wherever a moment survives, and the relaxation keeps the starting symmetry unless such an order lowers it. All this is at 0 K, for perfectly ordered crystals, without zero-point energy, spin–orbit coupling, a Hubbard U or long-range dispersion forces. VASP gives the energies, forces and stresses, and our own optimiser moves the atoms and the cell, with the stress corrected for the finite cutoff."}, "structure": {"cell": {"a": 6.637, "b": 7.205, "c": 9.776, "alpha": 109.07, "beta": 90.86, "gamma": 116.16}, "sites": [["Nb", "2i", 0.1029, 0.2199, 0.2218], ["Br", "2i", 0.0777, 0.8172, 0.5682], ["Br", "2i", 0.1228, 0.6221, 0.8525], ["Br", "2i", 0.2413, 0.1838, 0.9562], ["Br", "2i", 0.3029, 0.0086, 0.2473], ["Br", "2i", 0.4436, 0.577, 0.3306]], "relaxed_in": "SCAN", "starting_structure": "a measured one from the Crystallography Open Database", "before_relaxation": {"space_group": "P-1", "cell": {"a": 6.461, "b": 7.031, "c": 9.584, "alpha": 108.84, "beta": 90.89, "gamma": 116.16}, "sites": [["Nb", "2i", 0.1066, 0.2225, 0.2237], ["Br", "2i", 0.0778, 0.815, 0.5637], ["Br", "2i", 0.1233, 0.6183, 0.8526], ["Br", "2i", 0.2479, 0.1873, 0.9552], ["Br", "2i", 0.3074, 0.0057, 0.2482], ["Br", "2i", 0.4542, 0.5844, 0.3336]]}}, "values": {"volume_Å3_per_atom": 32.46, "density_g_per_cm3": 4.2, "formation_energy_eV_per_atom": -0.989, "band_gap_eV": 1.82, "least_direct_gap_eV": 1.89, "magnetic_order": "none"}, "measured": ["Measured at 215 K: a = 6.461 Å, b = 7.031 Å, c = 9.584 Å, α = 108.84°, β = 90.89° and γ = 116.16° (Tragl and Meyer, Zeitschrift für Kristallographie - New Crystal Structures 222, 161, 2007; COD 8102968). The relaxed volume is 7.2% larger. In the measured cell, the relaxed fractional coordinates put every atom within 0.07 Å of its measured place."], "notes_on_the_results": {"notes": ["Relaxed NbBr₅: space group P-1, 12 atoms in the primitive cell, 32.46 Å³ per atom, 4.20 g/cm³", "Neighbours: Nb has 6 Br at 2.42 to 2.74 Å [NbBr₆ octahedron, uneven bonds, angles 79 to 102°]. Br1 has 1 Nb at 2.42 Å. Br2 has 1 Nb at 2.47 Å. Br3 has 2 Nb at 2.72 and 2.74 Å (101° apart). Br4 has 1 Nb at 2.48 Å. Br5 has 1 Nb at 2.42 Å.", "The strongest bonds, judged by their lengths, form separate Nb₂Br₁₀ groups, and the shortest contact between those is Br–Br at 3.80 Å.", "Formation energy: −0.989 eV per atom, from bcc Nb (space group Im-3m) and solid Br₂ (space group Cmce).", "Magnetism: no moments survive from a start with parallel spins.", "Band gap (SCAN): 1.82 eV, indirect, from a point near k = (0.16, −0.21, 0.1) to a point near k = (0.3, 0.19, −0.34). The least direct gap is 1.89 eV, at a point near k = (0.21, −0.25, 0.14). Here k is in the reciprocal axes of the conventional cell."]}, "run_times": {"this_calculation": ["VASP, SCAN single point (12 atoms, 18 k-points, spin-polarised, light settings): 21 min on 4 vCPUs (AMD EPYC).", "The learned potential PET-OMat, finite-difference Hessian to precondition DFT's relaxation, 2 runs (12 atoms): 9 to 11 s each on 4 vCPUs.", "VASP, SCAN relaxation, 2 runs (12 atoms): 6.8 min (18 k-points, 6 steps) and 8.0 min (60 k-points, 3 steps) on 16 vCPUs (AMD EPYC).", "VASP, SCAN single point with band energies (12 atoms, 24 k-points, bands at 202 k-points): 14 min on 16 vCPUs (AMD EPYC).", "Together these used 9.0 vCPU-hours."]}}